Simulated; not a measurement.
{"formula": "AuIn3Sn2S8", "space_group": "R3m", "property": "relaxed structure and formation energy", "method": {"name": "r²SCAN", "program": "dft", "known_error": "On compounds other than oxides and halides in our tests, it missed measured formation enthalpies by 0.06 eV per atom and volumes by 1.6% on average. Its competing phases and elements may have used any of our builds. Put on one zero, their energies agreed within 0.13 meV per atom in nine of ten, but about one magnetic run in fifty ended in another state."}, "notes": ["A learned potential took the relaxation's first steps, and DFT finished it. No distortion of lower symmetry was looked for, except any that an order of spins or orbitals brings, so the crystal may be unstable against one.", "The values with spin–orbit coupling rest on a further run, with no atom moved. All the others leave it out.", "The hull is built from a list of measured and predicted phases of these elements, in the same method. Most of those were relaxed by a learned potential and then loosely by DFT, which in a few left the potential's cell as it was.", "In our tests the cohesive energies of 22 transition metals missed by 0.4 eV per atom on average, and a compound carries its elements' errors in proportion.", "A label such as Sn1 counts that element's sites, in the structure's order.", "Our list of phases has no other structure of this formula, so none was compared."], "caution": "Some of these results are doubtful; see the notes after them.", "values": {"formation_energy_eV_per_atom": -0.519, "energy_above_hull_meV_per_atom": 85, "cohesive_energy_eV_per_atom": 3.43, "band_gap_eV": 0.0, "states_at_fermi_level_per_eV_per_atom": 0.06, "unenhanced_sommerfeld_coefficient_mJ_per_K2_per_mol_of_atoms": 0.14, "density_g_per_cm3": 5.2, "volume_Å3_per_atom": 23.63, "magnetic_order": "none", "formation_energy_with_spin_orbit_eV_per_atom": -0.513, "band_gap_with_spin_orbit_eV": 0.0, "states_at_fermi_level_with_spin_orbit_per_eV_per_atom": 0.06, "dimensions_of_bonding": 3, "is_polar": true, "nearest_neighbours_Å": {"Au–S": 2.48, "Sn–S": 2.55, "In–S": 2.64}, "neighbours": {"Au": "4 S (1 at 2.48 and 3 at 2.55 Å) [AuS₄ tetrahedron]", "In": "6 S at 2.64 to 2.75 Å [InS₆ octahedron, angles 80 to 98°]", "Sn1": "6 S (3 at 2.55 and 3 at 2.61 Å) [SnS₆ octahedron, angles 84 to 92°]", "Sn2": "4 S (3 at 2.65 and 1 at 2.67 Å) [SnS₄, with angles of 98 and 118°]", "S1": "1 Au at 2.48 Å and 3 In at 2.65 Å", "S2": "1 Sn at 2.67 Å and 3 In at 2.75 Å", "S3": "2 Sn at 2.55 and 2.65 Å and 2 In at 2.66 Å", "S4": "1 Au at 2.55 Å, 1 Sn at 2.61 Å and 2 In at 2.64 Å"}, "shortest_distances_of_other_pairs_Å": {"In–Sn": 3.67, "In–In": 3.92}, "lowest_mixture_of_other_formulas": [{"formula": "In2S3", "space_group": "I4_1/amd", "share_of_atoms": 0.536, "formation_energy_eV_per_atom": -0.767, "structure_is_from": "the Materials Project"}, {"formula": "SnS2", "space_group": "P-3m1", "share_of_atoms": 0.214, "formation_energy_eV_per_atom": -0.492, "structure_is_from": "the Materials Project"}, {"formula": "Sn2S3", "space_group": "Pnma", "share_of_atoms": 0.179, "formation_energy_eV_per_atom": -0.491, "structure_is_from": "the Materials Project"}, {"formula": "Au", "share_of_atoms": 0.071}], "energy_above_that_mixture_meV_per_atom": 85}, "structure": {"cell": {"a": 7.955, "c": 18.113}, "sites": [["Au", "3a", 0, 0, 0], ["In", "9b", 0.1644, 0.8356, 0.2125], ["Sn", "3a", 0, 0, 0.372], ["Sn", "3a", 0, 0, 0.7736], ["S", "3a", 0, 0, 0.1369], ["S", "3a", 0, 0, 0.6264], ["S", "9b", 0.1431, 0.8569, 0.4613], ["S", "9b", 0.1765, 0.8235, 0.9581]], "relaxed_in": "r²SCAN", "before_relaxation": {"source": "a calculated one from the Alexandria database", "space_group": "R3m", "cell": {"a": 7.961, "c": 18.71}, "sites": [["Au", "3a", 0, 0, 0], ["In", "9b", 0.1629, 0.8371, 0.2106], ["Sn", "3a", 0, 0, 0.3718], ["Sn", "3a", 0, 0, 0.7586], ["S", "3a", 0, 0, 0.1351], ["S", "3a", 0, 0, 0.6167], ["S", "9b", 0.1453, 0.8547, 0.4612], ["S", "9b", 0.1764, 0.8236, 0.9574]]}}, "notes_on_the_results": {"notes": ["The states at the Fermi level are averaged over about 0.1 eV. Its bands overlap so little that this average may be what gives it most of them, so they and the Sommerfeld coefficient are only rough.", "Through its 4 S, Au shares corners with 9 In and 3 Sn. Through its 6 S, In shares edges with 4 In and 2 Sn, and corners with 3 Au and 3 Sn. Through its 6 S, Sn1 shares edges with 6 In, and corners with 3 Au and 3 Sn (Sn–S–Sn 132°). Through its 4 S, Sn2 shares corners with 9 In and 3 Sn (Sn–S–Sn 132°).", "The formation energy is relative to fcc Au, tetragonal In, grey Sn and orthorhombic S₈.", "No lower state came from starting with parallel spins.", "It has no gap, as the valence and conduction bands overlap, by at least 0.16 eV.", "With spin–orbit coupling it has no gap, as the valence and conduction bands overlap by at least 0.16 eV. Without it there is none, as they overlap by at least 0.16 eV. The two overlaps come from different k-points, so a change in them needn't all be the coupling's.", "Its bands, in r²SCAN, touch or overlap only slightly, and that functional can close a real gap."]}, "run_times": {"relaxation_and_ground_state": ["The learned potential PET-MAD, first guess at the structure, which DFT may not use (14 atoms): 15 s on 4 vCPUs (AMD EPYC).", "r²SCAN single point, 4 runs (14 atoms): from 17 s (3×3×3 k-mesh, spin-polarised) to 29 s (98 k-points, spin-polarised, light settings) on 4 vCPUs (AMD EPYC), summing to 83 s.", "r²SCAN single point (14 atoms, 7×7×7 k-mesh): 13 s on 16 vCPUs (AMD EPYC).", "r²SCAN relaxation (14 atoms, 5×5×5 k-mesh, 8 steps): 17 s on 16 vCPUs (AMD EPYC).", "r²SCAN single point with band energies, 3 runs (14 atoms, 175 k-points): from 10 s (bands at 22 k-points) to 44 s (bands at 279 k-points) on 16 vCPUs (AMD EPYC), summing to 72 s.", "r²SCAN single point with density of states (14 atoms, 4×4×4 k-mesh, 8×8×8 k-mesh for the density of states): 11 s on 16 vCPUs (AMD EPYC).", "r²SCAN+SOC single point with density of states (14 atoms, 4×4×4 k-mesh, 8×8×8 k-mesh for the density of states): 32 s on 16 vCPUs (AMD EPYC).", "r²SCAN+SOC single point with band energies (14 atoms, 4×4×4 k-mesh, bands at 11 k-points): 18 s on 16 vCPUs (AMD EPYC).", "Together these used 50 vCPU-minutes."]}}